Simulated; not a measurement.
{"formula": "Sn4OF6", "space_group": "P2_12_12_1", "property": "Pockels effect", "method": {"name": "r²SCAN perturbation theory for χ⁽²⁾, the Raman tensors, the Born charges and the vibrations at Γ, in a clamped cell at 0 K and at low optical frequency", "program": "The DFT code, with our own scripts for combining those by Veithen, Gonze and Ghosez's formula", "known_error": "In our tests on ten bulk crystals with gaps over 1.5 eV in r²SCAN, a main entry was typically 16% from the measured one and 0.6 to 1.3 times it, but three or four times off against films of AlN and GaN, and other entries were rougher."}, "notes": ["r is in Voigt's notation, with x, y and z along a, b and c. Symmetry gives the entries that aren't listed, and all change sign in the inverted crystal.", "Each largest value is over all polarisations of the light and directions of the field. The field's sense, which isn't given, is the one that makes r positive, and its parts' signs follow that.", "A field E changes the refractive index n by −n³rE/2.", "The values leave out spin–orbit coupling.", "The remaining notes are on the crystal's structure and ground state.", "The gap of a halide in r²SCAN is typically 25 to 35% too narrow, by our tests."], "caution": "Some of these results are doubtful; see the notes after them.", "values": {"largest_r_pm_per_V": 1.25, "largest_n3r_pm_per_V": 7.83, "largest_n3r_over_the_permittivity_along_the_field_pm_per_V": 0.49, "of_the_largest_r": {"light_polarised": "at θ = 90° from z and φ = 45° from x", "field": "along c", "electrons_part_pm_per_V": 0.15, "ions_part_pm_per_V": 1.09, "clamped_permittivity_along_the_field": 16.0, "vibrations_that_give_most": [{"frequency_cm-1": 86, "part_pm_per_V": 0.92, "kinetic_energy": "81% on Sn and 19% on F"}, {"frequency_cm-1": 70, "part_pm_per_V": 0.57, "kinetic_energy": "67% on Sn and 32% on F"}, {"frequency_cm-1": 162, "part_pm_per_V": -0.47, "kinetic_energy": "62% on F and 37% on Sn"}]}, "of_the_largest_n3r_over_the_permittivity": {"light_polarised": "at θ = 85° from z and φ = 45° from x", "field": "at θ = 15° from z and φ = 64° from x", "refractive_index": 1.846, "r_pm_per_V": 1.21, "electrons_part_pm_per_V": 0.15, "ions_part_pm_per_V": 1.06, "clamped_permittivity_along_the_field": 15.6, "vibrations_that_give_most": [{"frequency_cm-1": 86, "part_pm_per_V": 0.88, "kinetic_energy": "81% on Sn and 19% on F"}, {"frequency_cm-1": 70, "part_pm_per_V": 0.55, "kinetic_energy": "67% on Sn and 32% on F"}]}, "r_pm_per_V": {"r63": 1.25, "r52": 0.48, "r41": 0.47}, "electrons_parts_pm_per_V": {"r63": 0.15, "r52": 0.15, "r41": 0.15}, "ions_parts_pm_per_V": {"r63": 1.09, "r52": 0.33, "r41": 0.32}, "refractive_indices_for_light_polarised": {"along a": 1.845, "along b": 1.847, "along c": 1.857}}, "structure": {"cell": {"a": 4.944, "b": 10.813, "c": 16.081}, "sites": [["Sn", "4a", 0.0374, 0.0288, 0.1911], ["Sn", "4a", 0.0357, 0.7004, 0.681], ["Sn", "4a", 0.0367, 0.9118, 0.5138], ["Sn", "4a", 0.1404, 0.3064, 0.5912], ["O", "4a", 0.1652, 0.8685, 0.6332], ["F", "4a", 0.1326, 0.7879, 0.7954], ["F", "4a", 0.1481, 0.2373, 0.9662], ["F", "4a", 0.1507, 0.5261, 0.4255], ["F", "4a", 0.153, 0.7205, 0.2978], ["F", "4a", 0.1988, 0.1209, 0.6194], ["F", "4a", 0.2284, 0.7641, 0.9644]], "relaxed_in": "r²SCAN", "starting_structure": "a calculated one from the Materials Project"}, "ground_state": {"method": "r²SCAN", "program": "dft", "energy_above_hull_meV_per_atom": 0, "magnetic_order": "none"}, "notes_on_the_results": {"notes": ["The electrons' response keeps r²SCAN's own gap, which is about 3.4 eV on its k-mesh, though a mesh can miss the band edges. The cell is clamped, as above its acoustic resonances, so the part that a piezoelectric strain adds is left out.", "With the force constants stiffer by an assumed error of 0.06 eV/Å², the largest r would be about 1.24 pm/V. With them as much softer, it could change far more.", "The product n³r is largest for about the same light and field as r.", "With the force constants stiffer by an assumed error of 0.06 eV/Å², the r in the largest n³r over the permittivity would be about 1.21 pm/V. With them as much softer, it could change far more."]}, "run_times": {"this_property": ["r²SCAN DFPT Raman tensors and χ⁽²⁾ with their ground state (44 atoms, 8 k-points, 16-point k-mesh for the density and further k-points of its own for the field's response): 5.5 min on 16 vCPUs (AMD EPYC).", "r²SCAN DFPT Γ-point phonons, permittivity and Born charges with their ground state (44 atoms, 16 k-points, further k-points of its own for the field's response): 4.4 min on 16 vCPUs (AMD EPYC).", "Together these used 2.6 vCPU-hours."]}}